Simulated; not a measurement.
{"formula": "PbC10N2H8Br2", "space_group": "C2/m", "property": "band gap under pressure", "method": {"name": "r²SCAN+rVV10, from cells of slightly less and more volume with the shape and atoms relaxed, at 0 K", "program": "dft", "known_error": "In our tests of r²SCAN on nine mostly stiff crystals without moments, the gap's dE/d ln V was on average 1.0 eV from the measured one and its dE/dP 7 meV per GPa, though a soft crystal's error per GPa can be many times that."}, "notes": ["Its molecules, chains or layers are only weakly bound to one another, so the modulus, and any slope per GPa, is rough.", "The slopes leave out spin–orbit coupling, which can change them.", "The remaining notes are on the crystal's structure and ground state.", "Without spin–orbit coupling, the gap in r²SCAN+rVV10 of a halide of Tl or Pb is typically about 10% too narrow."], "values": {"gap_slope_with_pressure_meV_per_GPa": -148, "gap_slope_with_log_volume_eV": 2.11, "least_direct_gap_slope_with_log_volume_eV": 1.59, "hydrostatic_bulk_modulus_GPa": 14.2}, "structure": {"cell": {"a": 12.064, "b": 12.419, "c": 4.135, "beta": 97.69}, "sites": [["N", "4g", 0, 0.2146, 0], ["H", "8j", 0.1475, 0.2228, 0.8], ["H", "8j", 0.1551, 0.4202, 0.7921], ["Pb", "2a", 0, 0, 0], ["C", "4g", 0, 0.4405, 0], ["C", "8j", 0.0823, 0.2701, 0.8902], ["C", "8j", 0.0856, 0.3815, 0.8858], ["Br", "4i", 0.1825, 0, 0.5722]], "relaxed_in": "r²SCAN+rVV10", "starting_structure": "a measured one from the Crystallography Open Database"}, "ground_state": {"method": "r²SCAN+rVV10", "program": "dft", "energy_above_hull_meV_per_atom": 192, "band_gap_eV": 2.31, "band_gap_with_spin_orbit_eV": 2.26, "magnetic_order": "none"}, "notes_on_the_results": {"notes": ["With 2% less and more volume (steps of 0.02 in ln V), and the shape and atoms relaxed, the pressure changes by +0.31 and −0.26 GPa, which is a bulk modulus of 14.2 GPa. Each 1% of volume changes a by 0.39%, b by 0.09% and c by 0.48%, and the angles too.", "The r²SCAN+rVV10 gap changes by −43 meV when squeezed and by +41 meV when stretched, so dE/d ln V is 2.11 eV and dE/dP is −148.2 meV per GPa.", "The least direct gap changes by −33 meV when squeezed and by +31 meV when stretched, so its dE/d ln V is 1.59 eV and its dE/dP is −111.8 meV per GPa."]}, "run_times": {"this_property": ["r²SCAN+rVV10 relaxation in a fixed cell, 9 runs (23 atoms, 135 k-points): from 11 s (1 step) to 28 s (7 steps) on 16 vCPUs (AMD EPYC), summing to 2.8 min.", "r²SCAN+rVV10 single point with band energies, 3 runs (23 atoms, 40 k-points, bands at 58 k-points): 8 to 9 s each on 16 vCPUs (AMD EPYC), summing to 26 s.", "Together these used 51 vCPU-minutes."]}}